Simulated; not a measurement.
{"pair": "Co–Xe", "atomic_numbers": [27, 54], "series": ["Short-range repulsion between Co and another atom", "Short-range repulsion between Xe and another atom"], "about": "The energy of two neutral atoms as they're pushed together, over that of the separate atoms in the same method. It sets how an ion scatters and slows in plasma etching, sputtering and implantation. Each value is that of the lowest electronic state found with the nuclei at rest. A real collision can be too fast to stay in that state, and can eject electrons, and in a solid the neighbours change the last few eV.", "method": "All-electron calculations in PySCF, spin-unrestricted, with scalar relativity (spin-free X2C), Gaussian nuclei, density fitting and no spin–orbit coupling. The basis is Dyall's uncontracted all-electron triple-zeta one, to which we added even-tempered diffuse functions, and d and f functions in its gaps. It has no counterpoise correction. Of the functionals, r²SCAN is the main one, and only ωB97M-V has a term for dispersion.", "search": "At each distance r²SCAN searched the spins and the numbers of filled σ, π, δ and φ orbitals, in the like double-zeta basis, with real orbitals and the symmetry C2v. It moved one electron at a time, tried the neighbouring distances' configurations and orbitals, and tried opposite spins on the two atoms. The other methods ranked up to twelve of its configurations within 2 eV of its lowest, in that basis. Its own lowest few and each of theirs were then run in the triple-zeta basis, where each method gives its lowest. They all start from r²SCAN's orbitals, so they can miss a state that it puts higher or lacks, as where Hartree–Fock would part the two spins further, or slide into another of the same symmetry. No solution's stability was tested, so one may be a saddle point, and too high. For each free atom, up to eight within 2 eV were run in every method. A d-block atom was also run from every high-spin filling of its s and d orbitals, and of their hybrids. Under about 100 eV, Hartree–Fock then made a like search of its own for the pair, and gives the lower of its two results. MP2 and CCSD(T) weren't run on that search's states.", "correlated_methods": "CCSD(T) is unrestricted MP2 in the triple-zeta basis, plus the difference between CCSD(T) and MP2 in the double-zeta one, without its highest empty orbitals. For the pair it's the lowest over the configurations that are lowest in r²SCAN, ωB97M-V or MP2. A run with an amplitude over 0.6 has broken down, and isn't counted, for the pair or for an atom. CCSD(T) also needs the same Hartree–Fock determinant in both bases. So under 100 eV it isn't given where a jump in the difference between their MP2 correlation energies suggests otherwise, as at about 0.2% of points. MP2 and CCSD(T) correlate the outer 33 of the 81 electrons, and are given only at distances where a gap still lies between those and the rest. In MP2 tests of four heavy pairs that freeze shallow shells, that raised the repulsion by up to 4% at 20 to 110 eV, and by up to 16% at a few eV.", "formulas": "ZBL, Kr–C and Molière aren't calculations of this pair. They're the general screened Coulomb formulas that simulators of sputtering and implantation use, with the last two on Firsov's screening length, as in SDTrimSP's manual (Mutzke et al., report IPP 2019-02).", "numerical_checks": "A sample of 89 pairs was searched again, about twice as widely. Atoms with open d shells are the hardest to search, and there is one such atom in 39 of those pairs, and two in 14. Of the sample's 1845 distances, the second search was over 0.05 eV lower at 5 (at worst by 0.08 eV, for Mg–La at 2.2 Å, or 4% of its energy of 2.11 eV), and the first at 4 (at worst by 0.12 eV, for Br–Zr at 2 Å, or 7.1% of its energy of -1.67 eV). At 24 test geometries of 12 pairs, a much finer grid, exact integrals on the same density, and dropping fewer nearly dependent functions each moved r²SCAN's repulsion by at most 0.004 eV, and at most 0.7%.", "lab_check": "This sort of pair hasn't been checked against measurements, which we have only for pairs of noble gases. Pairs of noble gases missed our check against 26 curves of 14 pairs, which were fitted to the scattering of fast beams between 1954 and 1974, and mostly come from one review (Leonas, Sov. Phys. Usp. 15, 266 (1973)). At the middles of those curves, from 0.4 to 78 eV, r²SCAN's closest approach is off by a mean 5.4% (the mark was 5%, the signed mean is +3.7% and the worst 13%), CCSD(T)'s by 5.4% and the ZBL formula's by 9.7%. In its changes between pairs, of a mean 0.61 Å, r²SCAN is off by 21% (the mark was a third), with the right sign in 219 of the 222 over 0.1 Å.", "doubts": ["CCSD(T) puts the free Co atom's configuration that is lowest in r²SCAN 0.7 eV over another. So the two methods' curves end in unlike atoms, and r²SCAN's last few eV are less sure, as are the formulas' errors against them.", "Some of these results are doubtful; see the notes after them."], "free_atoms_in_r²SCAN": {"Co": {"spin": 3, "highest_filled_level_eV": -4.22}, "Xe": {"spin": 0, "highest_filled_level_eV": -8.59}}, "energies_eV": [{"distance_Å": 0.3, "r²SCAN": 8951.0, "LDA": 8927.3, "PBE0": 8945.9, "ωB97M-V": 8951.2, "Hartree–Fock": 8963.6, "ZBL": 9187.0, "Kr–C": 8810.8, "Molière": 9289.9}, {"distance_Å": 0.35, "r²SCAN": 6027.6, "LDA": 6006.3, "PBE0": 6023.7, "ωB97M-V": 6028.8, "Hartree–Fock": 6041.7, "ZBL": 6172.6, "Kr–C": 5920.1, "Molière": 6521.5}, {"distance_Å": 0.4, "r²SCAN": 4228.1, "LDA": 4210.7, "PBE0": 4225.3, "ωB97M-V": 4229.5, "Hartree–Fock": 4241.7, "ZBL": 4291.4, "Kr–C": 4106.0, "Molière": 4722.8}, {"distance_Å": 0.45, "r²SCAN": 3019.0, "LDA": 3004.7, "PBE0": 3016.6, "ωB97M-V": 3020.5, "Hartree–Fock": 3030.2, "ZBL": 3066.3, "Kr–C": 2921.6, "Molière": 3497.0}, {"distance_Å": 0.5, "r²SCAN": 2152.6, "LDA": 2141.1, "PBE0": 2150.8, "ωB97M-V": 2154.3, "Hartree–Fock": 2161.9, "ZBL": 2240.3, "Kr–C": 2123.4, "Molière": 2632.1}, {"distance_Å": 0.6, "r²SCAN": 1161.4, "LDA": 1153.2, "PBE0": 1160.8, "ωB97M-V": 1163.4, "Hartree–Fock": 1170.1, "ZBL": 1260.0, "Kr–C": 1180.5, "Molière": 1543.6}, {"distance_Å": 0.7, "r²SCAN": 681.1, "LDA": 674.6, "PBE0": 681.2, "ωB97M-V": 683.4, "Hartree–Fock": 690.9, "ZBL": 746.8, "Kr–C": 691.7, "Molière": 934.5}, {"distance_Å": 0.8, "r²SCAN": 418.7, "LDA": 413.1, "PBE0": 419.2, "ωB97M-V": 421.1, "Hartree–Fock": 429.7, "ZBL": 460.2, "Kr–C": 421.4, "Molière": 578.3}, {"distance_Å": 0.9, "r²SCAN": 257.3, "LDA": 252.3, "PBE0": 257.9, "ωB97M-V": 259.4, "Hartree–Fock": 268.0, "MP2": 257.7, "CCSD(T)": 260.6, "ZBL": 292.3, "Kr–C": 264.2, "Molière": 363.7}, {"distance_Å": 1.0, "r²SCAN": 158.2, "LDA": 154.0, "PBE0": 158.9, "ωB97M-V": 160.0, "Hartree–Fock": 167.7, "MP2": 157.6, "CCSD(T)": 160.5, "ZBL": 190.4, "Kr–C": 169.3, "Molière": 231.6}, {"distance_Å": 1.1, "r²SCAN": 99.77, "LDA": 96.1, "PBE0": 100.5, "ωB97M-V": 101.4, "Hartree–Fock": 108.5, "MP2": 98.95, "CCSD(T)": 101.6, "ZBL": 126.8, "Kr–C": 110.3, "Molière": 149.0}, {"distance_Å": 1.2, "r²SCAN": 65.15, "LDA": 61.85, "PBE0": 65.85, "ωB97M-V": 66.58, "Hartree–Fock": 72.98, "MP2": 64.68, "CCSD(T)": 66.68, "ZBL": 86.02, "Kr–C": 72.75, "Molière": 96.67}, {"distance_Å": 1.3, "r²SCAN": 42.58, "LDA": 39.57, "PBE0": 43.19, "ωB97M-V": 43.83, "Hartree–Fock": 49.25, "MP2": 41.49, "CCSD(T)": 43.69, "ZBL": 59.4, "Kr–C": 48.47, "Molière": 63.15}, {"distance_Å": 1.4, "r²SCAN": 27.81, "LDA": 25.23, "PBE0": 28.21, "ωB97M-V": 28.72, "Hartree–Fock": 34.18, "MP2": 26.4, "CCSD(T)": 28.59, "ZBL": 41.67, "Kr–C": 32.54, "Molière": 41.5}, {"distance_Å": 1.5, "r²SCAN": 18.07, "LDA": 15.81, "PBE0": 18.49, "ωB97M-V": 18.91, "Hartree–Fock": 24.41, "MP2": 16.45, "CCSD(T)": 18.8, "ZBL": 29.67, "Kr–C": 21.99, "Molière": 27.41}, {"distance_Å": 1.6, "r²SCAN": 11.71, "LDA": 9.604, "PBE0": 12.14, "ωB97M-V": 12.48, "Hartree–Fock": 17.71, "MP2": 9.946, "CCSD(T)": 12.39, "ZBL": 21.41, "Kr–C": 14.94, "Molière": 18.19}, {"distance_Å": 1.8, "r²SCAN": 4.907, "LDA": 3.072, "PBE0": 5.35, "ωB97M-V": 5.549, "Hartree–Fock": 9.482, "MP2": 3.185, "CCSD(T)": 5.521, "ZBL": 11.54, "Kr–C": 6.985, "Molière": 8.098}, {"distance_Å": 2.0, "r²SCAN": 2.102, "LDA": 0.615, "PBE0": 2.541, "ωB97M-V": 2.69, "Hartree–Fock": 5.665, "MP2": 1.452, "CCSD(T)": 2.899, "ZBL": 6.476, "Kr–C": 3.31, "Molière": 3.65}, {"distance_Å": 2.2, "r²SCAN": 0.827, "LDA": -0.097, "PBE0": 1.236, "ωB97M-V": 1.425, "Hartree–Fock": 3.649, "MP2": 0.561, "CCSD(T)": 1.55, "ZBL": 3.747, "Kr–C": 1.585, "Molière": 1.662}, {"distance_Å": 2.4, "r²SCAN": 0.234, "LDA": -0.172, "PBE0": 0.608, "ωB97M-V": 0.84, "Hartree–Fock": 2.308, "MP2": 0.346, "CCSD(T)": 0.956, "ZBL": 2.221, "Kr–C": 0.765, "Molière": 0.763}, {"distance_Å": 2.6, "r²SCAN": 0.014, "LDA": -0.298, "PBE0": 0.349, "ωB97M-V": 0.58, "Hartree–Fock": 1.513, "MP2": 0.165, "CCSD(T)": 0.744, "ZBL": 1.341, "Kr–C": 0.372, "Molière": 0.353}, {"distance_Å": 2.8, "r²SCAN": -0.056, "LDA": -0.298, "PBE0": 0.252, "ωB97M-V": 0.474, "Hartree–Fock": 1.012, "MP2": 0.094, "CCSD(T)": 0.708, "ZBL": 0.821, "Kr–C": 0.182, "Molière": 0.164}], "closest_approach": {"about": "The turning point of a head-on collision with that energy in the centre-of-mass frame, by interpolating each method's energies.", "values": [{"energy_eV": 1, "distance_Å": {"r²SCAN": 2.162, "LDA": 1.947, "PBE0": 2.258, "ωB97M-V": 2.327, "MP2": 2.075, "CCSD(T)": 2.375, "ZBL": 2.719, "Kr–C": 2.326, "Molière": 2.33}, "formulas'_errors_in_%_of_r²SCAN's_distance": {"ZBL": 25.7, "Kr–C": 7.6, "Molière": 7.8}, "of_the_methods_but_Hartree–Fock": {"spread_in_%_of_r²SCAN's_distance": 19.8, "against_ZBL": "all stop the atoms closer together"}}, {"energy_eV": 3, "distance_Å": {"r²SCAN": 1.917, "LDA": 1.804, "PBE0": 1.955, "ωB97M-V": 1.968, "Hartree–Fock": 2.285, "MP2": 1.813, "CCSD(T)": 1.989, "ZBL": 2.284, "Kr–C": 2.027, "Molière": 2.05}, "formulas'_errors_in_%_of_r²SCAN's_distance": {"ZBL": 19.1, "Kr–C": 5.7, "Molière": 6.9}, "of_the_methods_but_Hartree–Fock": {"spread_in_%_of_r²SCAN's_distance": 9.7, "against_ZBL": "all stop the atoms closer together"}}, {"energy_eV": 10, "distance_Å": {"r²SCAN": 1.636, "LDA": 1.592, "PBE0": 1.646, "ωB97M-V": 1.653, "Hartree–Fock": 1.781, "MP2": 1.599, "CCSD(T)": 1.651, "ZBL": 1.849, "Kr–C": 1.705, "Molière": 1.748}, "formulas'_errors_in_%_of_r²SCAN's_distance": {"ZBL": 13.0, "Kr–C": 4.2, "Molière": 6.8}, "of_the_methods_but_Hartree–Fock": {"spread_in_%_of_r²SCAN's_distance": 3.7, "against_ZBL": "all stop the atoms closer together"}}, {"energy_eV": 30, "distance_Å": {"r²SCAN": 1.382, "LDA": 1.362, "PBE0": 1.386, "ωB97M-V": 1.39, "Hartree–Fock": 1.438, "MP2": 1.372, "CCSD(T)": 1.389, "ZBL": 1.497, "Kr–C": 1.421, "Molière": 1.478}, "formulas'_errors_in_%_of_r²SCAN's_distance": {"ZBL": 8.3, "Kr–C": 2.8, "Molière": 6.9}, "of_the_methods_but_Hartree–Fock": {"spread_in_%_of_r²SCAN's_distance": 2.0, "against_ZBL": "all stop the atoms closer together"}}, {"energy_eV": 100, "distance_Å": {"r²SCAN": 1.099, "LDA": 1.091, "PBE0": 1.101, "ωB97M-V": 1.103, "Hartree–Fock": 1.12, "MP2": 1.098, "CCSD(T)": 1.104, "ZBL": 1.161, "Kr–C": 1.123, "Molière": 1.192}, "formulas'_errors_in_%_of_r²SCAN's_distance": {"ZBL": 5.6, "Kr–C": 2.2, "Molière": 8.4}, "of_the_methods_but_Hartree–Fock": {"spread_in_%_of_r²SCAN's_distance": 1.1, "against_ZBL": "all stop the atoms closer together"}}, {"energy_eV": 300, "distance_Å": {"r²SCAN": 0.868, "LDA": 0.865, "PBE0": 0.869, "ωB97M-V": 0.87, "Hartree–Fock": 0.876, "ZBL": 0.894, "Kr–C": 0.872, "Molière": 0.942}, "formulas'_errors_in_%_of_r²SCAN's_distance": {"ZBL": 3.0, "Kr–C": 0.4, "Molière": 8.5}, "of_the_methods_but_Hartree–Fock": {"spread_in_%_of_r²SCAN's_distance": 0.6, "against_ZBL": "all stop the atoms closer together"}}, {"energy_eV": 1000, "distance_Å": {"r²SCAN": 0.627, "LDA": 0.625, "PBE0": 0.627, "ωB97M-V": 0.627, "Hartree–Fock": 0.628, "ZBL": 0.643, "Kr–C": 0.63, "Molière": 0.686}, "formulas'_errors_in_%_of_r²SCAN's_distance": {"ZBL": 2.6, "Kr–C": 0.5, "Molière": 9.5}, "of_the_methods_but_Hartree–Fock": {"spread_in_%_of_r²SCAN's_distance": 0.3, "against_ZBL": "all stop the atoms closer together"}}, {"energy_eV": 3000, "distance_Å": {"r²SCAN": 0.4509, "LDA": 0.4502, "PBE0": 0.4508, "ωB97M-V": 0.451, "Hartree–Fock": 0.4515, "ZBL": 0.4534, "Kr–C": 0.446, "Molière": 0.4767}, "formulas'_errors_in_%_of_r²SCAN's_distance": {"ZBL": 0.5, "Kr–C": -1.1, "Molière": 5.7}, "of_the_methods_but_Hartree–Fock": {"spread_in_%_of_r²SCAN's_distance": 0.2, "against_ZBL": "all stop the atoms closer together"}}]}, "momentum_transfer_cross_section": {"about": "The classical scattering integral of 1 − cos θ over the impact area, at that energy in the centre-of-mass frame, by our own quadrature. A calculated curve counts only where it's positive, so the pair's attraction is left out. The nuclear stopping is the energy that the moving atom loses to one at rest, integrated over the impact area, and so is that area times half its loss in a head-on collision. It's for the elements' mean masses, and leaves out electronic stopping.", "values": [{"energy_eV": 100, "area_Å²": {"r²SCAN": 4.39, "LDA": 4.32, "PBE0": 4.4, "ωB97M-V": 4.41, "MP2": 4.38, "ZBL": 4.93, "Kr–C": 4.58, "Molière": 5.09}, "formulas'_errors_in_%_of_r²SCAN's_area": {"ZBL": 12.3, "Kr–C": 4.4, "Molière": 15.9}, "nuclear_stopping": {"Co on Xe": {"energy_in_the_laboratory_eV": 145, "eV_Å²": {"r²SCAN": 272.0, "ZBL": 305.0}}, "Xe on Co": {"energy_in_the_laboratory_eV": 323, "eV_Å²": {"r²SCAN": 606.0, "ZBL": 681.0}}}}, {"energy_eV": 300, "area_Å²": {"r²SCAN": 2.78, "LDA": 2.76, "PBE0": 2.78, "ωB97M-V": 2.79, "ZBL": 3.0, "Kr–C": 2.85, "Molière": 3.28}, "formulas'_errors_in_%_of_r²SCAN's_area": {"ZBL": 7.7, "Kr–C": 2.3, "Molière": 17.9}, "nuclear_stopping": {"Co on Xe": {"energy_in_the_laboratory_eV": 435, "eV_Å²": {"r²SCAN": 517.0, "ZBL": 557.0}}, "Xe on Co": {"energy_in_the_laboratory_eV": 968, "eV_Å²": {"r²SCAN": 1150.0, "ZBL": 1240.0}}}}, {"energy_eV": 1000, "area_Å²": {"r²SCAN": 1.53, "LDA": 1.53, "PBE0": 1.53, "ωB97M-V": 1.54, "ZBL": 1.61, "Kr–C": 1.54, "Molière": 1.83}, "formulas'_errors_in_%_of_r²SCAN's_area": {"ZBL": 4.9, "Kr–C": 0.6, "Molière": 19.2}, "nuclear_stopping": {"Co on Xe": {"energy_in_the_laboratory_eV": 1449, "eV_Å²": {"r²SCAN": 951.0, "ZBL": 998.0}}, "Xe on Co": {"energy_in_the_laboratory_eV": 3228, "eV_Å²": {"r²SCAN": 2120.0, "ZBL": 2220.0}}}}, {"energy_eV": 3000, "area_Å²": {"r²SCAN": 0.81, "LDA": 0.808, "PBE0": 0.81, "ωB97M-V": 0.811, "ZBL": 0.835, "Kr–C": 0.806, "Molière": 0.944}, "formulas'_errors_in_%_of_r²SCAN's_area": {"ZBL": 3.1, "Kr–C": -0.5, "Molière": 16.5}, "nuclear_stopping": {"Co on Xe": {"energy_in_the_laboratory_eV": 4347, "eV_Å²": {"r²SCAN": 1510.0, "ZBL": 1550.0}}, "Xe on Co": {"energy_in_the_laboratory_eV": 9683, "eV_Å²": {"r²SCAN": 3360.0, "ZBL": 3460.0}}}}]}, "electronic_states": {"about": "In r²SCAN. The screening is the energy as a share of the bare nuclei's repulsion. The spin is the excess of electrons with one spin over those with the other, or 2S. Where S² is well over S(S + 1), the determinant mixes several spin states, and its spin needn't be the true ground state's. Other methods' spins are given where their lowest configuration's differs. A dipole is positive if the second atom's end is. The next configuration's energy is over the lowest's, and is given only where one that was run lies within 1 eV. It has to differ in its numbers of σ, π, δ or φ electrons, or of doubly filled orbitals.", "values": [{"distance_Å": 0.3, "screening": 0.128, "electrons": "32 σ, 33 π, 12 δ, 4 φ", "spin": 1, "S²": 0.76, "highest_filled_level_eV": -2.69, "dipole_D": -0.95, "starts_tried": 16}, {"distance_Å": 0.35, "screening": 0.1, "electrons": "30 σ, 36 π, 12 δ, 3 φ", "spin": 1, "S²": 0.75, "highest_filled_level_eV": -2.27, "dipole_D": 1.94, "spin_in_other_methods": {"PBE0": 3, "ωB97M-V": 3, "Hartree–Fock": 3}, "next_configuration_eV": 0.06, "starts_tried": 17}, {"distance_Å": 0.4, "screening": 0.0806, "electrons": "32 σ, 36 π, 12 δ, 1 φ", "spin": 1, "S²": 0.75, "highest_filled_level_eV": -6.77, "dipole_D": -0.72, "starts_tried": 12}, {"distance_Å": 0.45, "screening": 0.0647, "electrons": "32 σ, 36 π, 13 δ", "spin": 1, "S²": 0.76, "highest_filled_level_eV": -2.71, "dipole_D": -0.18, "next_configuration_eV": 0.3, "starts_tried": 11}, {"distance_Å": 0.5, "screening": 0.0513, "electrons": "32 σ, 36 π, 13 δ", "spin": 1, "S²": 0.76, "highest_filled_level_eV": -2.12, "dipole_D": -0.58, "next_configuration_eV": 0.35, "starts_tried": 9}, {"distance_Å": 0.6, "screening": 0.0332, "electrons": "33 σ, 36 π, 12 δ", "spin": 1, "S²": 0.76, "highest_filled_level_eV": -2.39, "dipole_D": -0.23, "next_configuration_eV": 0.98, "starts_tried": 8}, {"distance_Å": 0.7, "screening": 0.0227, "electrons": "33 σ, 36 π, 12 δ", "spin": 1, "S²": 0.76, "highest_filled_level_eV": -2.13, "dipole_D": -0.84, "starts_tried": 8}, {"distance_Å": 0.8, "screening": 0.016, "electrons": "33 σ, 36 π, 12 δ", "spin": 1, "S²": 0.75, "highest_filled_level_eV": -3.58, "dipole_D": 0.33, "starts_tried": 6}, {"distance_Å": 0.9, "screening": 0.011, "electrons": "33 σ, 36 π, 12 δ", "spin": 1, "S²": 0.75, "highest_filled_level_eV": -4.26, "dipole_D": 1.15, "starts_tried": 5}, {"distance_Å": 1.0, "screening": 0.00754, "electrons": "33 σ, 36 π, 12 δ", "spin": 1, "S²": 0.75, "highest_filled_level_eV": -4.49, "dipole_D": 1.26, "starts_tried": 6}, {"distance_Å": 1.1, "screening": 0.00523, "electrons": "33 σ, 36 π, 12 δ", "spin": 1, "S²": 0.75, "highest_filled_level_eV": -5.09, "dipole_D": 0.42, "starts_tried": 7}, {"distance_Å": 1.2, "screening": 0.00372, "electrons": "33 σ, 36 π, 12 δ", "spin": 1, "S²": 0.75, "highest_filled_level_eV": -5.73, "dipole_D": -0.18, "next_configuration_eV": 0.3, "starts_tried": 8}, {"distance_Å": 1.3, "screening": 0.00264, "electrons": "34 σ, 35 π, 12 δ", "spin": 1, "S²": 0.75, "highest_filled_level_eV": -5.03, "dipole_D": -0.87, "next_configuration_eV": 0.23, "starts_tried": 10}, {"distance_Å": 1.4, "screening": 0.00185, "electrons": "34 σ, 36 π, 11 δ", "spin": 1, "S²": 0.75, "highest_filled_level_eV": -5.13, "dipole_D": -1.4, "next_configuration_eV": 0.17, "starts_tried": 15}, {"distance_Å": 1.5, "screening": 0.00129, "electrons": "34 σ, 36 π, 11 δ", "spin": 1, "S²": 0.75, "highest_filled_level_eV": -4.73, "dipole_D": -1.4, "next_configuration_eV": 0.43, "starts_tried": 13}, {"distance_Å": 1.6, "screening": 0.000893, "electrons": "34 σ, 36 π, 11 δ", "spin": 1, "S²": 0.76, "highest_filled_level_eV": -4.41, "dipole_D": -1.24, "spin_in_other_methods": {"Hartree–Fock": 3}, "next_configuration_eV": 0.58, "starts_tried": 15}, {"distance_Å": 1.8, "screening": 0.000421, "electrons": "34 σ, 36 π, 11 δ", "spin": 1, "S²": 0.81, "highest_filled_level_eV": -3.99, "dipole_D": -0.53, "spin_in_other_methods": {"Hartree–Fock": 3}, "next_configuration_eV": 0.64, "starts_tried": 14}, {"distance_Å": 2.0, "screening": 0.0002, "electrons": "34 σ, 36 π, 11 δ", "spin": 1, "S²": 1.19, "highest_filled_level_eV": -3.91, "dipole_D": 1.13, "spin_in_other_methods": {"Hartree–Fock": 3}, "next_configuration_eV": 0.2, "starts_tried": 19}, {"distance_Å": 2.2, "screening": 8.67e-05, "electrons": "35 σ, 35 π, 11 δ", "spin": 3, "S²": 3.76, "highest_filled_level_eV": -3.8, "dipole_D": 3.23, "spin_in_other_methods": {"LDA": 1, "ωB97M-V": 1, "MP2": 1}, "next_configuration_eV": 0.06, "starts_tried": 23}, {"distance_Å": 2.4, "screening": 2.67e-05, "electrons": "35 σ, 35 π, 11 δ", "spin": 3, "S²": 3.76, "highest_filled_level_eV": -4.01, "dipole_D": 2.99, "next_configuration_eV": 0.03, "starts_tried": 22}, {"distance_Å": 2.6, "screening": 1.78e-06, "electrons": "35 σ, 35 π, 11 δ", "spin": 3, "S²": 3.76, "highest_filled_level_eV": -3.93, "dipole_D": 2.66, "next_configuration_eV": 0.02, "starts_tried": 25}, {"distance_Å": 2.8, "screening": -7.45e-06, "electrons": "35 σ, 35 π, 11 δ", "spin": 3, "S²": 3.76, "highest_filled_level_eV": -3.86, "dipole_D": 2.27, "next_configuration_eV": 0.03, "starts_tried": 25}]}, "convergence_with_the_basis": [{"distance_Å": 0.45, "r²SCAN_eV": {"double_zeta": 3071.2, "triple_zeta": 3019.0, "quadruple_zeta": 3008.6}, "triple_over_quadruple_in_%": 0.3}, {"distance_Å": 0.9, "r²SCAN_eV": {"double_zeta": 261.5, "triple_zeta": 257.3, "quadruple_zeta": 256.7}, "triple_over_quadruple_in_%": 0.2}, {"distance_Å": 1.4, "r²SCAN_eV": {"double_zeta": 28.34, "triple_zeta": 27.81, "quadruple_zeta": 27.67}, "triple_over_quadruple_in_%": 0.5}, {"distance_Å": 2.0, "r²SCAN_eV": {"double_zeta": 2.186, "triple_zeta": 2.102, "quadruple_zeta": 2.088}, "triple_over_quadruple_in_%": 0.7}], "against_VASP": {"about": "How close VASP's PAW files can come. These are other runs than those above: r²SCAN without spin and with Fermi smearing of 0.3 eV, for the pair and its atoms, so that both codes treat spin and occupations alike. The values are free energies. VASP had its PBE-made files, a cubic box of 11 Å and the stated cutoff. Its error is against PySCF with all electrons, and includes those of its frozen cores, its overlapping spheres, its cutoff and its box, and that of PySCF's basis. The box's reached 3.5% in tests with Cs, at 3 eV. VASP's error is given as a percentage only where the all-electron repulsion is over 3 eV. A null is a run that didn't converge or finish, as VASP's may not where its spheres overlap far.", "values": [{"distance_Å": 1.0, "all_electrons_eV": 156.6, "VASP_eV": {"Co and Xe at 400 eV": 208.5, "Co_pv and Xe at 400 eV": 294.3, "Co_sv_GW and Xe_sv_GW at 900 eV": 175.1}, "error_in_%": {"Co and Xe at 400 eV": 33.1, "Co_pv and Xe at 400 eV": 87.9, "Co_sv_GW and Xe_sv_GW at 900 eV": 11.8}}, {"distance_Å": 1.1, "all_electrons_eV": 98.17, "VASP_eV": {"Co and Xe at 400 eV": 140.0, "Co_pv and Xe at 400 eV": 187.2, "Co_sv_GW and Xe_sv_GW at 900 eV": 107.7}, "error_in_%": {"Co and Xe at 400 eV": 42.6, "Co_pv and Xe at 400 eV": 90.6, "Co_sv_GW and Xe_sv_GW at 900 eV": 9.7}}, {"distance_Å": 1.2, "all_electrons_eV": 63.3, "VASP_eV": {"Co and Xe at 400 eV": 91.64, "Co_pv and Xe at 400 eV": 116.1, "Co_sv_GW and Xe_sv_GW at 900 eV": 68.38}, "error_in_%": {"Co and Xe at 400 eV": 44.8, "Co_pv and Xe at 400 eV": 83.4, "Co_sv_GW and Xe_sv_GW at 900 eV": 8.0}}, {"distance_Å": 1.3, "all_electrons_eV": 40.66, "VASP_eV": {"Co and Xe at 400 eV": 58.73, "Co_pv and Xe at 400 eV": 70.52, "Co_sv_GW and Xe_sv_GW at 900 eV": 43.35}, "error_in_%": {"Co and Xe at 400 eV": 44.4, "Co_pv and Xe at 400 eV": 73.4, "Co_sv_GW and Xe_sv_GW at 900 eV": 6.6}}, {"distance_Å": 1.4, "all_electrons_eV": 26.01, "VASP_eV": {"Co and Xe at 400 eV": 36.96, "Co_pv and Xe at 400 eV": 42.1, "Co_sv_GW and Xe_sv_GW at 900 eV": 27.18}, "error_in_%": {"Co and Xe at 400 eV": 42.1, "Co_pv and Xe at 400 eV": 61.9, "Co_sv_GW and Xe_sv_GW at 900 eV": 4.5}}, {"distance_Å": 1.5, "all_electrons_eV": 16.48, "VASP_eV": {"Co and Xe at 400 eV": 22.85, "Co_pv and Xe at 400 eV": 24.8, "Co_sv_GW and Xe_sv_GW at 900 eV": 16.88}, "error_in_%": {"Co and Xe at 400 eV": 38.7, "Co_pv and Xe at 400 eV": 50.5, "Co_sv_GW and Xe_sv_GW at 900 eV": 2.4}}, {"distance_Å": 1.6, "all_electrons_eV": 10.25, "VASP_eV": {"Co and Xe at 400 eV": 13.91, "Co_pv and Xe at 400 eV": 14.52, "Co_sv_GW and Xe_sv_GW at 900 eV": 10.35}, "error_in_%": {"Co and Xe at 400 eV": 35.7, "Co_pv and Xe at 400 eV": 41.6, "Co_sv_GW and Xe_sv_GW at 900 eV": 1.0}}, {"distance_Å": 1.8, "all_electrons_eV": 3.588, "VASP_eV": {"Co and Xe at 400 eV": 4.899, "Co_pv and Xe at 400 eV": 4.922, "Co_sv_GW and Xe_sv_GW at 900 eV": 3.575}, "error_in_%": {"Co and Xe at 400 eV": 36.5, "Co_pv and Xe at 400 eV": 37.2, "Co_sv_GW and Xe_sv_GW at 900 eV": -0.4}}, {"distance_Å": 2.0, "all_electrons_eV": 0.956, "VASP_eV": {"Co and Xe at 400 eV": 1.488, "Co_pv and Xe at 400 eV": 1.486, "Co_sv_GW and Xe_sv_GW at 900 eV": 0.938}}, {"distance_Å": 2.2, "all_electrons_eV": 0.056, "VASP_eV": {"Co and Xe at 400 eV": 0.284, "Co_pv and Xe at 400 eV": 0.28, "Co_sv_GW and Xe_sv_GW at 900 eV": 0.039}}]}, "notes_on_the_results": {"doubts": ["At 1.2, 2, 2.4, 2.6 Å a coupled-cluster amplitude is over 0.25, so one determinant describes the pair poorly, and MP2 and CCSD(T) are less sure there.", "At 1.5, 1.6, 1.8 Å MP2 is over 1.5 eV and over 10% from CCSD(T), so its second order isn't enough there."]}, "run_times": ["a free atom's levels in PySCF, in r²SCAN and then Hartree–Fock, to choose its frozen core, 2 runs (1 atoms): 4 to 7 s each on 16 vCPUs (AMD EPYC).", "all-electron runs of a free atom in PySCF: a search of its configurations in r²SCAN, and then LDA, PBE0, ωB97M-V, Hartree–Fock, MP2 and CCSD(T), 2 runs (1 atoms): 33 to 205 s each on 16 vCPUs (AMD EPYC).", "all-electron runs of the pair at each distance in PySCF: a search of its configurations in r²SCAN, and then LDA, PBE0, ωB97M-V, Hartree–Fock, MP2 and CCSD(T) (2 atoms): 4,729 s on 32 vCPUs (AMD EPYC).", "a search of the pair's configurations, in all-electron Hartree–Fock in PySCF (2 atoms): 3,370 s on 16 vCPUs (AMD EPYC).", "all-electron runs of a free atom in PySCF, from each high-spin filling of its s and d orbitals: r²SCAN, LDA, PBE0, ωB97M-V, Hartree–Fock, MP2 and CCSD(T) (1 atoms): 135 s on 16 vCPUs (Intel Xeon).", "all-electron r²SCAN single points without spin in PySCF, of the pair and its atoms (2 atoms): 157 s on 16 vCPUs (AMD EPYC)."]}